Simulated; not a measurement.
{"formula": "Nb2VMo8", "space_group": "P1", "property": "orbital make-up of the electronic states", "method": {"name": "r²SCAN, with Löwdin's projections of the states", "program": "our DFT code", "known_error": "In our tests on 61 crystals, our DFT code and VASP agreed within 0.05 eV on a centre and 1 point on a share nine times in ten, but another choice of orbitals often changes a share by 10 to 60% of itself, and typically moves a centre by 0.1 eV, or by 0.3 for an early metal's d and 0.7 for a metal's p."}, "notes": ["Our DFT code projects the states on free atoms' orbitals, made orthogonal by Löwdin's method, and our own script averages over energy, so counts and shares are approximate.", "A shell's centre is the mean energy of the middle 80% of its filled states, over all its element's atoms, and its marks are the means around their 10% and 90% points. Its count includes its share of the bonds, so a formally empty shell has one too.", "Energies are from the Fermi level, and states are counted down to −17 eV. A shell may have gaps between its marks, so its centre is a mean and needn't be a level. Weight in a distant band can pull a mark far out, and the centre too.", "Densities of states are of both spins, and are converged to about 5%, except beside narrow peaks and in dips. Those at the Fermi level are averaged over about 0.1 eV, so beside a steep edge they take in its tail.", "The rest of the states lies in shells that aren't named, such as most elements' outer s, or in no orbital, as between the atoms. Most metals' empty p shells aren't projected on, so their neighbours' counts and shares take in part of that weight."], "values": {"filled_shells": {"Nb 4d": {"electrons_per_atom": 4.2, "centre_eV": -2.36, "lower_mark_eV": -4.2, "upper_mark_eV": -0.7}, "V 3d": {"electrons_per_atom": 3.8, "centre_eV": -1.6, "lower_mark_eV": -3.5, "upper_mark_eV": -0.4}, "Mo 4d": {"electrons_per_atom": 5.2, "centre_eV": -2.61, "lower_mark_eV": -4.3, "upper_mark_eV": -0.9}}, "states_at_the_fermi_level_per_eV_per_atom": 0.5, "mean_states_per_eV_per_atom_in_ranges_from_the_fermi_level": {"−1.5 to 0 eV": 1.0, "−0.3 to 0 eV": 0.52, "0 to 0.3 eV": 0.5, "0 to 1.5 eV": 0.75}, "shares_at_the_fermi_level_percent": {"Mo 4d": 56, "Nb 4d": 14, "V 3d": 12, "the rest": 17}, "states_at_the_fermi_level_per_eV_per_atom_of_its_element": {"Nb 4d": 0.39, "V 3d": 0.68, "Mo 4d": 0.39}}, "structure": {"cell": {"a": 2.75, "b": 6.874, "c": 9.332, "alpha": 92.23, "beta": 95.65, "gamma": 97.69}, "sites": [["Nb", "1a", 0, 0, 0], ["Nb", "1a", 0.2834, 0.4595, 0.3673], ["V", "1a", 0.1856, 0.6363, 0.908], ["Mo", "1a", 0.1006, 0.8242, 0.4588], ["Mo", "1a", 0.3743, 0.2815, 0.8202], ["Mo", "1a", 0.4654, 0.0935, 0.2761], ["Mo", "1a", 0.5513, 0.9107, 0.729], ["Mo", "1a", 0.6421, 0.7295, 0.1812], ["Mo", "1a", 0.7374, 0.5502, 0.6438], ["Mo", "1a", 0.8177, 0.371, 0.0888], ["Mo", "1a", 0.9148, 0.1831, 0.5499]], "relaxed_in": "r²SCAN", "starting_structure": "a calculated one from the Alexandria database"}, "ground_state": {"method": "r²SCAN", "program": "our DFT code", "energy_above_hull_meV_per_atom": 32, "magnetic_order": "none"}, "notes_on_the_results": {"notes": ["Within 1.5 eV of the Fermi level the density of states, per eV and atom and averaged over about 0.1 eV, is highest (1.55) at −1.30 eV. Within 1.5 eV of the Fermi level it is lowest (0.50) at +0.05 eV."]}, "run_times": {"this_property": ["Our DFT code, r²SCAN single point with density of states (11 atoms, 260 k-points, 1,680-point k-mesh for the density of states): 2.4 min on 16 vCPUs (AMD EPYC)."]}}